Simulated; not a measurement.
{"formula": "Ag8TeBr6", "space_group": "R-3", "property": "Bader charges", "method": {"name": "r²SCAN+rVV10, with Bader's analysis of the density", "program": "our DFT code", "known_error": "In our tests on over 100 crystals, our DFT code's and VASP's mean charges of an element differed by 0.01 e in the median, and by about 0.3 e at most, in perchlorates, where our DFT code's match a calculation with all the electrons."}, "notes": ["A Bader charge is not an oxidation state: in a salt it's usually smaller, and in an alloy it also counts how the atoms share the space.", "Our own script averages the atoms' charges, and gives any maximum of the density on a bond between two like atoms of a non-metal or metalloid to those atoms.", "The values leave out spin–orbit coupling.", "The remaining notes are on the crystal's structure and ground state.", "r²SCAN+rVV10 puts Cu's and Ag's filled d levels too high, so such a compound's gap is typically 1 to 2 eV too narrow, and can close."], "structure": {"cell": {"a": 11.229, "c": 10.097}, "sites": [["Ag", "6c", 0, 0, 0.2943], ["Ag", "18f", 0.051, 0.2399, 0.1453], ["Te", "3a", 0, 0, 0], ["Br", "18f", 0.0301, 0.2474, 0.648]], "relaxed_in": "r²SCAN+rVV10", "starting_structure": "a calculated one from the Alexandria database"}, "values": {"mean_charges_e": {"Ag": 0.43, "Te": -0.35, "Br": -0.51}, "mean_basin_volumes_Å3": {"Ag": 20.3, "Te": 29.1, "Br": 29.3}}, "ground_state": {"method": "r²SCAN+rVV10", "program": "our DFT code", "energy_above_hull_meV_per_atom": 42, "magnetic_order": "none"}, "run_times": {"this_property": ["Our DFT code, r²SCAN+rVV10 single point with Bader charges (15 atoms, 5×5×5 k-mesh): 23 s on 16 vCPUs (Intel Xeon)."]}}